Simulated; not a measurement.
{"formula": "InCrTeO6", "space_group": "P-31c", "property": "Bader charges", "method": {"name": "r²SCAN+U (U = 1 eV on Cr), with Bader's analysis of the density", "program": "our DFT code", "known_error": "In our tests on over 100 crystals, our DFT code's and VASP's mean charges of an element differed by 0.01 e in the median, and by about 0.3 e at most, in perchlorates, where our DFT code's match a calculation with all the electrons."}, "notes": ["A Bader charge is not an oxidation state: in a salt it's usually smaller, and in an alloy it also counts how the atoms share the space.", "Our own script averages the atoms' charges, and gives any maximum of the density on a bond between two like atoms of a non-metal or metalloid to those atoms.", "The values leave out spin–orbit coupling.", "The remaining notes are on the crystal's structure and ground state.", "In our tests on oxides, the gap in r²SCAN with a U missed measured ones by 0.5 eV on average, and was about as often too wide as too narrow.", "r²SCAN+U can choose the wrong magnetic order, or give one to a crystal that really has none."], "values": {"mean_charges_e": {"In": 2.08, "Cr": 1.89, "Te": 3.44, "O": -1.24}, "mean_basin_volumes_Å3": {"In": 11.8, "Cr": 7.6, "Te": 8.4, "O": 12.5}}, "structure": {"cell": {"a": 5.097, "c": 9.161}, "sites": [["In", "2b", 0, 0, 0], ["Cr", "2c", "1/3", "2/3", 0.25], ["Te", "2d", "2/3", "1/3", 0.25], ["O", "12i", 0.0077, 0.3594, 0.6351]], "relaxed_in": "r²SCAN+U (U = 1 eV on Cr)", "starting_structure": "a calculated one from the Open Quantum Materials Database"}, "ground_state": {"method": "r²SCAN+U", "program": "our DFT code", "energy_above_hull_meV_per_atom": 13, "magnetic_order": "antiferromagnetic"}, "run_times": {"this_property": ["Our DFT code, r²SCAN+U single point with Bader charges (36 atoms, 128 k-points, spin-polarised): 73 s on 16 vCPUs (AMD EPYC)."]}}